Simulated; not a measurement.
{"formula": "HfFe4Al8", "space_group": "I4/mmm", "property": "orbital make-up of the electronic states", "method": {"name": "r²SCAN, with Löwdin's projections of the states", "program": "our DFT code", "known_error": "In our tests on 61 crystals, our DFT code and VASP agreed within 0.05 eV on a centre and 1 point on a share nine times in ten, but another choice of orbitals often changes a share by 10 to 60% of itself, and typically moves a centre by 0.1 eV, or by 0.3 for an early metal's d and 0.7 for a metal's p."}, "notes": ["Our DFT code projects the states on free atoms' orbitals, made orthogonal by Löwdin's method, and our own script averages over energy, so counts and shares are approximate.", "A shell's centre is the mean energy of the middle 80% of its filled states, over all its element's atoms, and its marks are the means around their 10% and 90% points. Its count includes its share of the bonds, so a formally empty shell has one too.", "Energies are from the Fermi level, and states are counted down to −12 eV, or −17 for Hf 5d and Al 3p. A shell may have gaps between its marks, so its centre is a mean and needn't be a level. Weight in a distant band can pull a mark far out, and the centre too.", "Densities of states are of both spins, and are converged to about 5%, except beside narrow peaks and in dips. Those at the Fermi level are averaged over about 0.1 eV, so beside a steep edge they take in its tail.", "The rest of the states lies in shells that aren't named, such as most elements' outer s, or in no orbital, as between the atoms. Most metals' empty p shells aren't projected on, so their neighbours' counts and shares take in part of that weight.", "These states are calculated without spin–orbit coupling, which would split Hf 5d.", "The remaining notes are on the crystal's structure and ground state.", "r²SCAN can give a metal moments that are too large, or that the real one lacks, and can choose the wrong order."], "structure": {"cell": {"a": 8.576, "c": 4.941}, "sites": [["Hf", "2a", 0, 0, 0], ["Fe", "8f", 0.25, 0.25, 0.25], ["Al", "8i", 0.3382, 0, 0], ["Al", "8j", 0.2846, 0.5, 0]], "relaxed_in": "r²SCAN", "starting_structure": "a calculated one from the Materials Project"}, "values": {"filled_shells": {"Hf 5d": {"electrons_per_atom": 3.2, "centre_eV": -2.49, "lower_mark_eV": -6.0, "upper_mark_eV": -0.5}, "Fe 3d": {"electrons_per_atom": 7.0, "centre_eV": -2.31, "lower_mark_eV": -4.3, "upper_mark_eV": -0.8}, "Al 3p": {"electrons_per_atom": 2.3, "centre_eV": -4.06, "lower_mark_eV": -8.2, "upper_mark_eV": -1.2}}, "states_at_the_fermi_level_per_eV_per_atom": 0.41, "mean_states_per_eV_per_atom_in_ranges_from_the_fermi_level": {"−1.5 to 0 eV": 0.58, "−0.3 to 0 eV": 0.4, "0 to 0.3 eV": 0.46, "0 to 1.5 eV": 0.49}, "shares_at_the_fermi_level_percent": {"Fe 3d": 54, "Al 3p": 23, "Hf 5d": 12, "the rest": 10}, "states_at_the_fermi_level_per_eV_per_atom_of_its_element": {"Hf 5d": 0.66, "Fe 3d": 0.72, "Al 3p": 0.15}}, "ground_state": {"method": "r²SCAN", "program": "our DFT code", "energy_above_hull_meV_per_atom": 0, "magnetic_order": "ferromagnetic"}, "notes_on_the_results": {"notes": ["Within 1.5 eV of the Fermi level the density of states, per eV and atom and averaged over about 0.1 eV, is highest (0.89) at the lower end of that range. Within 1.5 eV of the Fermi level it is lowest (0.33) at +0.50 eV."]}, "run_times": {"this_property": ["Our DFT code, r²SCAN single point with density of states (13 atoms, 8×8×8 k-mesh, 15×15×15 k-mesh for the density of states, spin-polarised): 46 s on 16 vCPUs (AMD EPYC)."]}}